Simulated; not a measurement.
{"formula": "NaCu3TiSe4", "space_group": "P-43m", "property": "relaxed structure and formation energy", "method": {"name": "r²SCAN", "program": "dft", "known_error": "On compounds other than oxides and halides in our tests, it missed measured formation enthalpies by 0.06 eV per atom and volumes by 1.6% on average. Its competing phases and elements may have used any of our builds. Put on one zero, their energies agreed within 0.13 meV per atom in nine of ten, but about one magnetic run in fifty ended in another state."}, "notes": ["A learned potential took the relaxation's first steps, and DFT finished it. No distortion of lower symmetry was looked for, except any that an order of spins or orbitals brings, so the crystal may be unstable against one.", "The hull is built from a list of measured and predicted phases of these elements, in the same method. Most of those were relaxed by a learned potential and then loosely by DFT, which in a few left the potential's cell as it was.", "In our tests the cohesive energies of 22 transition metals missed by 0.4 eV per atom on average, and a compound carries its elements' errors in proportion.", "The formation energy is relative to bcc Na, fcc Cu, ω-Ti (lower in r²SCAN than its usual form) and trigonal Se.", "Our list of phases has no other structure of this formula, so none was compared.", "The relaxed crystal is itself among the listed phases, one from the Materials Project.", "r²SCAN puts Cu's and Ag's filled d levels too high, so such a compound's gap is typically 0.6 to 1.1 eV too narrow, and can close."], "values": {"formation_energy_eV_per_atom": -0.796, "energy_above_hull_meV_per_atom": 0, "cohesive_energy_eV_per_atom": 3.86, "band_gap_eV": 1.57, "gap_is_direct": false, "least_direct_gap_eV": 1.95, "density_g_per_cm3": 4.77, "volume_Å3_per_atom": 22.35, "magnetic_order": "none", "dimensions_of_bonding": 3, "is_polar": false, "nearest_neighbours_Å": {"Ti–Se": 2.37, "Cu–Se": 2.49, "Na–Se": 2.7}, "neighbours": {"Na": "4 Se at 2.70 Å [NaSe₄ tetrahedron]", "Cu": "4 Se at 2.49 Å and 2 Ti at 2.93 Å [CuSe₄ tetrahedron, angles 102 to 113°]", "Ti": "4 Se at 2.37 Å and 6 Cu at 2.93 Å [TiSe₄ tetrahedron]", "Se": "1 Ti at 2.37 Å, 3 Cu at 2.49 Å and 1 Na at 2.70 Å"}, "lowest_mixture_of_other_formulas": [{"formula": "Cu4TiSe4", "space_group": "I-42m", "share_of_atoms": 0.5, "formation_energy_eV_per_atom": -0.583, "structure_is_by_analogy": true}, {"formula": "Na2Cu2TiSe4", "space_group": "Pm", "share_of_atoms": 0.5, "formation_energy_eV_per_atom": -1.007, "structure_is_from": "our own calculations"}], "energy_above_that_mixture_meV_per_atom": 0}, "structure": {"cell": {"a": 5.859}, "sites": [["Na", "1a", 0, 0, 0], ["Cu", "3c", 0, 0.5, 0.5], ["Ti", "1b", 0.5, 0.5, 0.5], ["Se", "4e", 0.2661, 0.2661, 0.2661]], "relaxed_in": "r²SCAN", "before_relaxation": {"source": "a calculated one from the Materials Project", "space_group": "P-43m", "cell": {"a": 5.894}, "sites": [["Na", "1a", 0, 0, 0], ["Cu", "3c", 0, 0.5, 0.5], ["Ti", "1b", 0.5, 0.5, 0.5], ["Se", "4e", 0.2661, 0.2661, 0.2661]]}}, "notes_on_the_results": {"notes": ["Through its 4 Se, Na shares corners with 12 Cu and 4 Ti. Through its 4 Se, Cu shares edges with 2 Ti, and corners with 4 Na and 8 Cu (Cu–Se–Cu 113°). Through its 4 Se, Ti shares edges with 6 Cu, and corners with 4 Na.", "No moments survive from a start with parallel spins.", "The band gap is indirect, from R to X. The least direct gap lies at a point near k = (0.5, 0.5, 0.23). Here k is in the reciprocal axes of the conventional cell."]}, "run_times": {"relaxation_and_ground_state": ["r²SCAN single point, 2 runs (9 atoms): 10 s (54 k-points, spin-polarised) and 19 s (256 k-points) on 4 vCPUs (Intel Xeon).", "r²SCAN relaxation (9 atoms, 54 k-points, 3 steps): 7 s on 4 vCPUs (Intel Xeon).", "r²SCAN single point with band energies, 2 runs (9 atoms, 54 k-points): 10 s (bands at 19 k-points) and 10 s (bands at 13 k-points) on 4 vCPUs (Intel Xeon).", "Together these used 3.7 vCPU-minutes."]}}